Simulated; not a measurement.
{"formula": "ZrSb", "space_group": "P6_3/mmc", "property": "Mössbauer parameters", "of": {"nucleus": "121Sb"}, "method": {"name": "r²SCAN+rVV10", "program": "dft", "known_error": "In our tests its isomer shifts missed 16 measured ones by 0.5 mm/s on average, and its quadrupole couplings missed 83 measured ones of various elements, three of them Sb's, by 10% in the median."}, "notes": ["The parameters are for atoms at rest. Velocities are for the γ ray of 37.13 keV. The coupling is eQVzz, for the ground level's tabulated quadrupole moment Q of −543 mb (Stone, IAEA, INDC(NDS)-0833, 2021). A site's number counts its element's sites in the structure's order.", "The isomer shift is against InSb, from the density at the nucleus by a straight line that is fitted to the measured shifts of 16 sites. In our tests that line put InSb itself at +0.47 mm/s, and not at zero. How well it ranks similar crystals hasn't been tested.", "Spin–orbit coupling is left out, which can move the gradients at and beside Sb. In our tests it moved some heavy elements' by next to nothing, and Bi's in Bi₂Se₃ by over half."], "values": {"sites": {"Sb1": {"isomer_shift_mm_per_s": 1.72, "quadrupole_coupling_mm_per_s": -1.79, "Vzz_1e21_V_per_m2": 4.08, "asymmetry": 0, "Vzz_axis": "along c"}, "Sb2": {"isomer_shift_mm_per_s": 1.54, "quadrupole_coupling_mm_per_s": 0.98, "Vzz_1e21_V_per_m2": -2.23, "asymmetry": 0, "Vzz_axis": "along c"}}, "mean_isomer_shift_mm_per_s": 1.63}, "structure": {"cell": {"a": 4.106, "c": 13.561}, "sites": [["Zr", "4f", "1/3", "2/3", 0.6179], ["Sb", "2a", 0, 0, 0], ["Sb", "2c", "1/3", "2/3", 0.25]], "relaxed_in": "r²SCAN+rVV10", "starting_structure": "a calculated one from the Open Quantum Materials Database"}, "ground_state": {"method": "r²SCAN+rVV10", "program": "dft", "energy_above_hull_meV_per_atom": 32, "magnetic_order": "none"}, "notes_on_the_results": {"notes": ["By Löwdin's projections, Sb1's valence shell holds 1.50 s and 3.79 p electrons, of which the p orbital along the axis of Vzz holds 1.25 electrons, and the two across it 1.27 each on average; Sb2's valence shell holds 1.55 s and 3.77 p electrons, of which the p orbital along the axis of Vzz holds 1.28 electrons, and the two across it 1.24 each on average. These counts move charge from anions to cations, so they compare only between sites with like neighbours, and to about 0.03 electron. In our tests an imbalance of under 0.2 electron followed the gradient poorly. In a few test crystals an s electron was worth about −19 mm/s of shift, and a p electron +1.", "The remaining notes are on the crystal's structure and ground state.", "The crystal lies 32 meV per atom above another structure of this formula, one from the Materials Project in space group Cmcm."]}, "run_times": {"this_property": ["r²SCAN+rVV10 single point with electric field gradients, 2 runs (8 atoms): 9 s (1,280 k-points) and 20 s (2,400 k-points) on 16 vCPUs (Intel Xeon).", "r²SCAN+rVV10 single point (8 atoms, 576 k-points): 35 s on 4 vCPUs (Intel Xeon).", "Together these used 10 vCPU-minutes."]}}